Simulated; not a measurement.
{"title": "Ligand's removal by adsorbed hydrogen, on bare W(110): first C₂H₆ dissociates at a bond to H; and in this step the two parts join again and leave", "sort": "ligand's removal by adsorbed hydrogen", "process": "Steps of this sort occur in the reducing step of a metal's deposition. These molecules and this surface are one of many combinations that were calculated for comparison, and need not be a working process.", "equation": "Et* + H* → C₂H₆", "notation": "A star marks what is bound to the surface.", "surface": "bare W(110), carrying the product of C₂H₆ → Et* + H*", "molecules": ["C₂H₆, ethane"], "series": [{"series": "on several surfaces: first C₂H₆ dissociates at a bond to H; and in this step the two parts join again and leave", "what_changes": "the surface", "here": "bare W(110)"}, {"series": "on bare W(110): first HL dissociates at a bond to H; and in this step the two parts join again and leave", "what_changes": "the ligand L", "here": "Et"}], "method": {"slab": "The slab was cut from the bulk crystal, with 4 atomic layers. The lowest 2 are held at the bulk's places. The cell has r²SCAN+rVV10's own lattice constants. For this record DFT relaxed all but the 32 held atoms of the slab's 72 (W₆₄C₂H₆), in a periodic cell of 10.95 by 10.95 Å at 109° (1.13 nm²) that is 27.5 Å high.", "dft": "Plane-wave PAW DFT in our DFT code, with a cutoff of 510 eV (around which the plane waves fade out), a 3×3 mesh of k-points centred on Γ, Gaussian smearing of 0.2 eV and a dipole correction. Each gas is one molecule in a box, at the same cutoff. Structures were converged on r²SCAN+rVV10's own forces, to 0.03 eV/Å unless a doubt says otherwise, by our optimiser, in which a learned potential only chooses the next point. Each energy is then a single point with a search for lower electronic states, magnetic ones included. The values in rev-vdW-DF2 and RPBE are such single points on r²SCAN+rVV10's structures, and not those methods' own minima or saddles. RPBE has no dispersion term, so can put a state that dispersion binds, as it does a large adsorbed molecule, far too high.", "search": "Paths were searched with the potential PET-MAD (PET-MAD-S 1.6, learned from r²SCAN without spin), with D3(BJ) added. From 1 choice of reacting atoms it relaxed 218 poses with the bonds half made, tried to climb from 3 of them to saddles, and drove the bonds from 20 other starts, and found 20 paths, repeats included. A second learned potential made 116 further searches for saddles. 7 of the lowest paths were then tried in DFT. The record gives one that runs downhill from the gas if there is one, and otherwise the lowest, preferring those without side reactions. Each saddle has a negative curvature in DFT, and was followed down on both sides. A lower path, or another reaction altogether, may exist.", "zero_point_terms": "They are harmonic, from the vibrations of 13 atoms at and around the reacting bonds, with all the others held. Each is for r²SCAN+rVV10's own states, and needn't suit a method whose value is between others.", "warnings": "The optimiser's points go through the program's interface for dynamics, which can warn of a trajectory's energy whenever the search jumps to an unrelated structure. A real change of electronic state at a given structure shows against its single point, and is then listed as a doubt."}, "known_errors": ["Too few measurements were found to check this sort of step. Against the barrier to H₂'s desorption from Cu(111), derived from experiments, r²SCAN+rVV10 was 0.10 eV too high (11% of its size). On the same structures the error was 0.01 eV (1%) in rev-vdW-DF2, 0.01 eV (1%) in RPBE.", "In 97 random steps of this kind, searched with one potential, a second search with twice the tries found a path more than 0.1 eV lower, or one with no barrier, in 16, where barriers averaged 0.9 eV. Three slower ones hadn't ended, and neither search can find a mechanism that wasn't among its routes.", "On our structures, mostly of non-metals, VASP's single points repeated 133 of r²SCAN+rVV10's barriers to 0.008 eV on average (1% of their mean size), and 159 reaction energies to 0.012 eV (1%). A finer k-mesh moved such values by under 0.01 eV on average (under 1%), and by 0.17 eV at most.", "Energies are electronic ones, extrapolated to no smearing, with no zero-point, thermal or entropy terms and no spin–orbit coupling. They hold for this slab and coverage, and the slab's size wasn't varied for this case."], "reacting_bonds": {"site_and_mechanism": "from neighbouring sites", "bonds_to_form": ["H67–C65"], "bonds_free_to_break_or_stay": ["H67–W52", "H67–W63", "H67–W64", "C65–W49", "C65–W52", "C65–W53", "C66–W49"]}, "outcome": "One saddle was found on the path.", "values": [{"quantity": "barrier", "definition": "The energy of the saddle less that of the surface before the step. The path itself starts 0.05 eV above the latter, and no barrier between those two was calculated.", "eV": {"r²SCAN+rVV10": 1.66, "rev-vdW-DF2": 1.41, "RPBE": 1.19}, "agreement": "The slab's 2 methods with dispersion span 0.25 eV, or 15% of r²SCAN+rVV10's value.", "zero_point_term_to_add_eV": {"r²SCAN+rVV10": 0.0}}, {"quantity": "reverse barrier", "definition": "The energy of the saddle less that of the path's end.", "eV": {"r²SCAN+rVV10": 0.62, "rev-vdW-DF2": 0.64, "RPBE": 0.86}, "agreement": "The slab's 2 methods with dispersion span 0.02 eV, or 3% of r²SCAN+rVV10's value.", "zero_point_term_to_add_eV": {"r²SCAN+rVV10": -0.15}}, {"quantity": "reaction energy", "definition": "The energy of the products apart less that of the surface before the step. It's negative where the step releases energy. The surface after was relaxed from this path's end, and may not be in its lowest form.", "eV": {"r²SCAN+rVV10": 1.36, "rev-vdW-DF2": 1.0, "RPBE": 0.08}, "agreement": "The slab's 2 methods with dispersion agree on the sign, and span 0.36 eV, or 26% of r²SCAN+rVV10's value. RPBE, without dispersion, has the same sign as r²SCAN+rVV10.", "zero_point_term_to_add_eV": {"r²SCAN+rVV10": 0.16}}, {"quantity": "reaction energy before anything leaves", "definition": "The energy of the path's end less that of the surface before the step.", "eV": {"r²SCAN+rVV10": 1.04, "rev-vdW-DF2": 0.77, "RPBE": 0.34}, "agreement": "The slab's 2 methods with dispersion agree on the sign, and span 0.27 eV, or 26% of r²SCAN+rVV10's value. RPBE, without dispersion, has the same sign as r²SCAN+rVV10.", "zero_point_term_to_add_eV": {"r²SCAN+rVV10": 0.16}}, {"quantity": "desorption energy of what leaves", "definition": "The energy of the products apart less that of the path's end. It includes the surface's relaxation afterwards, and no barrier to it was searched for.", "eV": {"r²SCAN+rVV10": 0.32, "rev-vdW-DF2": 0.24, "RPBE": -0.25}, "agreement": "The slab's 2 methods with dispersion agree on the sign, and span 0.08 eV, or 25% of r²SCAN+rVV10's value. RPBE, without dispersion, has the opposite sign to r²SCAN+rVV10.", "zero_point_term_to_add_eV": {"r²SCAN+rVV10": 0.01}}], "rate_constants": {"about": "log₁₀ of rates in s⁻¹ over one saddle at one site, by harmonic transition-state theory. Each takes its method's energies, and r²SCAN+rVV10's quantum vibrations of the atoms that the zero-point terms cover, with those under 50 cm⁻¹ raised to that. The spread is that of the methods with dispersion. It isn't the whole error, since tunnelling, other paths, anharmonic motion and the other atoms' entropy are left out. None is given where a barrier is too low for the theory, or from a molecule that the method binds by under 3kT. They haven't been checked against measurements, and aren't rates of growth or etching.", "tables": [{"of": "From the surface before the step over the saddle.", "rates": [{"celsius": 100, "log10_per_second": {"r²SCAN+rVV10": -8.6, "rev-vdW-DF2": -5.1, "RPBE": -2.2}, "spread_in_decades": 3.5}, {"celsius": 200, "log10_per_second": {"r²SCAN+rVV10": -3.7, "rev-vdW-DF2": -0.9, "RPBE": 1.4}, "spread_in_decades": 2.8}, {"celsius": 300, "log10_per_second": {"r²SCAN+rVV10": -0.4, "rev-vdW-DF2": 1.8, "RPBE": 3.7}, "spread_in_decades": 2.2}, {"celsius": 400, "log10_per_second": {"r²SCAN+rVV10": 1.8, "rev-vdW-DF2": 3.8, "RPBE": 5.4}, "spread_in_decades": 2.0}]}, {"of": "Backwards from the path's end over the saddle. The molecule can desorb instead, so this doesn't rank gases by how readily they react.", "rates": [{"celsius": 100, "log10_per_second": {"r²SCAN+rVV10": 5.6, "rev-vdW-DF2": 5.4, "RPBE": null}, "spread_in_decades": 0.2}, {"celsius": 200, "log10_per_second": {"r²SCAN+rVV10": 6.9, "rev-vdW-DF2": 6.8, "RPBE": null}, "spread_in_decades": 0.1}, {"celsius": 300, "log10_per_second": {"r²SCAN+rVV10": 7.9, "rev-vdW-DF2": 7.7, "RPBE": null}, "spread_in_decades": 0.2}, {"celsius": 400, "log10_per_second": {"r²SCAN+rVV10": 8.5, "rev-vdW-DF2": 8.4, "RPBE": null}, "spread_in_decades": 0.1}]}]}, "notes": ["A separate search over sites and conformers found no product of this equation alone that lies more than 0.05 eV below this path's."], "states": {"about": "All of these are r²SCAN+rVV10's, unless a key names another method. An atom's number is its place in the cell, and a bonded neighbour is any atom within about 1.3 times the sum of the covalent radii, which at a saddle can be a mere contact. Energies count from the surface before the step, with any arriving gas far away. An imaginary wavenumber is from DFT's curvature along a direction that the optimiser's model gave, so its size is a lower limit. Where a molecule has no bound empty level, its LUMO is a state of its box. A d band's centre is taken from 10 eV below the Fermi level to 5 eV above. The dipole is the whole cell's, and is positive where its positive end is on top.", "in_order": [{"state": "the surface before the step", "is": "a minimum", "energy_eV": 0.0, "lengths_Å": {"H67–C65": 3.24, "H67–W52": 2.02, "H67–W63": 2.04, "H67–W64": 1.92, "C65–W49": 2.27, "C65–W52": 2.46, "C65–W53": 2.44, "C66–W49": 2.53}, "bonded_neighbours_Å": {"W49": "H71 2.05, C65 2.27, C66 2.53, 10 W at 2.74 to 3.18", "W52": "H67 2.02, H68 2.14, C65 2.46, 10 W at 2.71 to 3.17", "W53": "H69 2.15, C65 2.44, 10 W at 2.68 to 3.18", "W63": "H67 2.04, 10 W at 2.69 to 3.17", "W64": "H67 1.92, 10 W at 2.66 to 3.18", "C65": "H69 1.13, H68 1.13, C66 1.52, W49 2.27, W53 2.44, W52 2.46", "C66": "H72 1.09, H70 1.09, H71 1.15, C65 1.52, W49 2.53", "H67": "W64 1.92, W52 2.02, W63 2.04"}, "bader_charges_e": {"W49": 0.26, "W52": 0.25, "W53": 0.11, "W63": 0.07, "W64": 0.12, "C65": -0.5, "C66": -0.03, "H67": -0.5}, "work_function_eV": 4.29, "d_band_centres_from_the_fermi_level_eV": {"W49": -0.43, "W52": -0.52, "W53": -0.36, "W63": -0.35, "W64": -0.38}, "dipole_e_Å": 0.49}, {"state": "the path's start", "is": "a minimum", "energy_eV": 0.05, "lengths_Å": {"H67–C65": 2.84, "H67–W52": 1.9, "H67–W63": 3.64, "H67–W64": 2.03, "C65–W49": 2.3, "C65–W52": 4.46, "C65–W53": 4.4, "C66–W49": 3.52}, "other_bonds_since_the_reactants": "W49–H67, W49–H68, W50–C65, W50–H69, W61–C65, W61–C66 and W61–H71 formed, and W49–H71, W52–H68 and W53–H69 parted"}, {"state": "the saddle", "is": "a saddle", "energy_eV": 1.66, "lengths_Å": {"H67–C65": 1.51, "H67–W52": 2.16, "H67–W63": 4.3, "H67–W64": 2.78, "C65–W49": 2.39, "C65–W52": 3.65, "C65–W53": 3.86, "C66–W49": 3.37}, "angles_deg": {"W52–H67–C65": 165, "W63–H67–C65": 148, "W64–H67–C65": 128, "W49–C65–H67": 49, "W52–C65–H67": 9, "W53–C65–H67": 58}, "imaginary_wavenumber_per_cm": 1089, "bonded_neighbours_Å": {"W49": "H67 1.82, C65 2.39, 10 W at 2.74 to 3.19", "W52": "H67 2.16, 10 W at 2.67 to 3.19", "W53": "10 W at 2.66 to 3.19", "W63": "10 W at 2.68 to 3.16", "W64": "10 W at 2.65 to 3.17", "C65": "H68 1.09, H69 1.09, C66 1.51, W49 2.39", "C66": "H72 1.10, H70 1.10, H71 1.10, C65 1.51", "H67": "W49 1.82, W52 2.16"}, "bader_charges_e": {"W49": 0.29, "W52": 0.04, "W53": -0.05, "W63": -0.06, "W64": -0.01, "C65": -0.25, "C66": 0.04, "H67": -0.18}, "work_function_eV": 4.54, "dipole_e_Å": 0.34, "other_bonds_since_the_reactants": "W49–H71, W52–H68 and W53–H69 parted"}, {"state": "the path's end", "is": "a minimum", "energy_eV": 1.04, "lengths_Å": {"H67–C65": 1.11, "H67–W52": 3.36, "H67–W63": 5.42, "H67–W64": 3.72, "C65–W49": 3.22, "C65–W52": 4.45, "C65–W53": 4.49, "C66–W49": 3.94}, "bonded_neighbours_Å": {"W49": "10 W at 2.70 to 3.17", "W52": "10 W at 2.67 to 3.17", "W53": "10 W at 2.67 to 3.17", "W63": "10 W at 2.68 to 3.16", "W64": "10 W at 2.66 to 3.17", "C65": "H69 1.09, H68 1.09, H67 1.11, C66 1.51", "C66": "H70 1.09, H72 1.09, H71 1.10, C65 1.51", "H67": "C65 1.11"}, "bader_charges_e": {"W49": 0.01, "W52": -0.06, "W53": -0.06, "W63": -0.07, "W64": -0.06, "C65": 0.04, "C66": 0.05, "H67": -0.09}, "work_function_eV": 4.57, "dipole_e_Å": 0.32, "other_bonds_since_the_reactants": "W49–H71, W52–H68 and W53–H69 parted"}, {"state": "the surface after the step", "is": "a minimum", "bonded_neighbours_Å": {"W49": "10 W at 2.68 to 3.16", "W52": "10 W at 2.68 to 3.16", "W53": "10 W at 2.68 to 3.16", "W63": "10 W at 2.68 to 3.16", "W64": "10 W at 2.68 to 3.16"}, "bader_charges_e": {"W49": -0.06, "W52": -0.06, "W53": -0.06, "W63": -0.06, "W64": -0.06}, "work_function_eV": 4.99, "dipole_e_Å": 0.06}, {"state": "the leaving gas", "is": "a molecule of C₂H₆", "lengths_Å": {"H67–C65": 1.09}, "bonded_neighbours_Å": {"C65": "H69 1.09, H67 1.09, H68 1.09, C66 1.52", "C66": "H70 1.09, H71 1.09, H72 1.09, C65 1.52", "H67": "C65 1.09"}, "bader_charges_e": {"C65": 0.06, "C66": 0.06, "H67": -0.02}, "homo_lumo_gap_eV": {"r²SCAN+rVV10": 8.37}}]}, "structures": {"about": "Positions in Å of the reacting groups and the atoms that hold them, with the vacuum along +z. The slab is periodic in its plane, so two bonded atoms may be printed a cell apart. The minima and saddles are r²SCAN+rVV10's.", "the path's start": "W49 3.68 5.15 12.67; W50 2.70 7.74 12.67; W52 4.58 2.56 12.65; W53 6.38 5.16 12.64; W61 0.90 5.19 12.74; W63 2.74 0.00 12.64; W64 1.80 2.56 12.65; C65 2.44 6.07 14.38; C66 1.27 5.55 15.21; H67 3.28 3.43 13.74; H68 3.38 5.57 14.75; H69 2.61 7.15 14.67; H70 1.55 4.67 15.79; H71 0.31 5.22 14.67; H72 0.87 6.33 15.87", "the saddle": "W49 3.64 5.14 12.77; W50 2.73 7.77 12.63; W52 4.55 2.57 12.63; W53 6.40 5.17 12.62; W61 0.89 5.16 12.64; W63 2.74 -0.01 12.64; W64 1.80 2.56 12.63; C65 3.50 4.98 15.16; C66 2.18 4.53 15.74; H67 3.72 3.91 14.11; H68 4.36 4.59 15.71; H69 3.60 6.07 15.17; H70 2.02 3.45 15.60; H71 1.33 5.05 15.29; H72 2.14 4.73 16.82", "the path's end": "W49 3.66 5.16 12.67; W50 2.74 7.76 12.63; W52 4.56 2.57 12.63; W53 6.40 5.16 12.63; W61 0.90 5.16 12.64; W63 2.74 0.00 12.64; W64 1.82 2.57 12.63; C65 3.28 5.36 15.86; C66 1.86 4.96 16.17; H67 3.66 4.82 14.96; H68 3.98 5.06 16.65; H69 3.39 6.43 15.69; H70 1.74 3.87 16.24; H71 1.16 5.30 15.39; H72 1.52 5.40 17.11"}, "run_times": ["search for the lowest product with the learned potential PET-MAD and D3(BJ), 2 runs (72 atoms): 73 to 139 s each on 16 vCPUs (Intel Xeon).", "first guesses at the step's saddles with the learned potential PET-MAD and D3(BJ), 2 runs (72 atoms): 113 to 202 s each on 16 vCPUs (Intel Xeon).", "relaxations with a learned potential, and not DFT, 2 runs (64 to 72 atoms): 6 to 37 s each on one shared H100.", "checks of the proposed structures with the learned potential PET-MAD and D3(BJ), 3 runs (72 atoms): 28 to 62 s each on 8 vCPUs (AMD EPYC, Intel Xeon).", "r²SCAN+rVV10 relaxation in our DFT code, with the learned potential PET-MAD choosing the steps, 9 runs (64 to 72 atoms): 82 to 908 s each on 16 vCPUs (AMD EPYC, Intel Xeon).", "r²SCAN+rVV10 single point in our DFT code, with a search for lower electronic states, 12 runs (64 to 72 atoms): 425 to 2,106 s each on 16 vCPUs (AMD EPYC, AMD EPYC 9755, Intel Xeon, Intel Xeon 6975P-C).", "r²SCAN+rVV10 relaxation of a molecule in our DFT code, with the learned potential PET-MAD choosing the steps, 2 runs (8 atoms): 16 to 26 s each on 8 vCPUs (AMD EPYC).", "r²SCAN+rVV10 single point of a molecule in our DFT code, with a search for lower electronic states, 2 runs (8 atoms): 13 to 22 s each on 8 vCPUs (AMD EPYC, AMD EPYC 9755).", "search for the step's paths with the learned potential PET-MAD and D3(BJ) (72 atoms): 2,222 s on 16 vCPUs (AMD EPYC).", "searches for saddles and their ends with a learned potential, and not DFT, 3 runs (72 atoms): 2 to 133 s each on one shared H100.", "turning groups about their bonds, with no energies: 2 s on 4 vCPUs (Intel Xeon).", "r²SCAN+rVV10 search for saddles and their ends in our DFT code, with the learned potential PET-MAD choosing the steps (72 atoms): 5,066 s on 16 vCPUs (Intel Xeon).", "rev-vdW-DF2 single point of a molecule in our DFT code, with a search for lower electronic states (8 atoms): 18 s on 8 vCPUs (AMD EPYC).", "RPBE single point of a molecule in our DFT code, with a search for lower electronic states (8 atoms): 12 s on 8 vCPUs (AMD EPYC).", "rev-vdW-DF2 single point in our DFT code, with a search for lower electronic states (72 atoms): 493 s on 16 vCPUs (Intel Xeon).", "RPBE single point in our DFT code, with a search for lower electronic states (72 atoms): 390 s on 16 vCPUs (AMD EPYC).", "rev-vdW-DF2 single points on 3 structures in our DFT code, with a search for lower electronic states (72 atoms): 1,033 s on 16 vCPUs (AMD EPYC).", "RPBE single points on 3 structures in our DFT code, with a search for lower electronic states (72 atoms): 2,425 s on 16 vCPUs (Intel Xeon).", "r²SCAN+rVV10 force constants by finite differences in our DFT code, 4 runs (64 to 72 atoms): 2,194 to 7,407 s each on 16 vCPUs (AMD EPYC, Intel Xeon).", "r²SCAN+rVV10 force constants by finite differences in our DFT code (8 atoms): 267 s on 8 vCPUs (Intel Xeon)."]}